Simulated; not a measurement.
{"material": "amorphous Ge₀.₉Si₀.₁O₂ on 4H-SiC", "family": "amorphous insulators on GaN and silicon carbide", "design": {"channel": "4H-SiC", "host": "Ge", "guest": "Si", "share": 0.1, "nitrogen": 0}, "what": "one periodic stack of amorphous Ge₀.₉Si₀.₁O₂ and 4H-SiC(0001), with two interfaces", "formula": "C120Ge32H24O84Si124", "method": "Quenched from the melt with the learned potential PET-MAD, and partly relaxed in r²SCAN with the channel's inner planes held. The barriers use this stack's line-up, HSE06 edges for the channel, and dielectric-dependent PBE0 edges for the vibrating glass. The channel is two mirrored halves, whose backs are capped with hydrogen and face each other across a gap.", "check_against_measurements": {"summary": "Barriers for holes were compared with 18 photoemission values from three groups, mostly of simple oxides on GaN. A change of insulator within one group's values was 0.63 eV off, against 1.03 eV for predicting no change, but among the metal oxides alone it was hardly better than predicting no change. Barriers for electrons failed the same check (1.6 eV off, no better than no change), and oxynitrides, the interface's own dipole and the other properties are unchecked.", "properties": {"barrier for holes": {"bar": "missed, with an error in a change of 0.63 eV, where 0.5 was allowed and predicting no change gives 1.03", "least_change_taken_as_resolved": "0.65 eV"}}, "failed": {"barrier for electrons": "an error in a change of 1.63 eV, against a bar of 0.50 and 1.60 for predicting no change"}}, "known_limit": "Against 12 measured cases on GaN and SiC, ten of this method's conduction edges were within about 0.8 eV, as often high as low. MgO's was about 3 eV too low, and that of an oxide of Al and Ti 1.5 eV too high. So a change in the barrier for electrons between insulators was no better than predicting none.", "caveats": ["By our own rule, a cell is partly crystallised if its cations' strongest Bragg peak is over half a perfect crystal's. Glassy ones have 0.15 to 0.4 of it, and some lie between.", "The hybrid's gaps of these glasses can miss those of real films by about 2 eV either way. Silica's is 9.9 eV against a measured 8.9 (Afanas'ev and Stesmans, 2000), and MgO's barriers on GaN are 2.3 eV for holes and 0.1 for electrons, against a measured 1.2 and 2.8 (Supardan and colleagues, 2019)."], "quench_ps": 13.8, "partly_crystallised": false, "strongest_bragg_peak_of_the_cations": 0.288, "barriers_ev": {"electrons": 0.518, "holes": 3.608}, "r2scan_gap_at_one_k_point_ev": 2.252, "largest_force_left_ev_angstrom": 0.027, "structure_from_learned_potential": {"lattice_angstrom": [[9.228, 5.328, 0.0], [-9.228, 5.328, 0.0], [0.0, 0.0, 47.81]], "sites_fractional": [["Si", 0.9989, 0.5013, 0.573], ["Si", 0.1698, 0.8343, 0.5746], ["Si", 0.9995, 0.9999, 0.5725], ["Si", 0.162, 0.3317, 0.5725], ["Si", 0.3306, 0.668, 0.5725], ["Si", 0.3343, 0.1752, 0.5746], ["Si", 0.496, 0.5031, 0.5722], ["Si", 0.6631, 0.8412, 0.5753], ["Si", 0.5036, 0.0077, 0.5722], ["Si", 0.6689, 0.3365, 0.5719], ["Si", 0.8271, 0.6641, 0.5741], ["Si", 0.835, 0.1685, 0.5721], ["C", 0.1651, 0.6682, 0.5598], ["C", 0.3334, 0.0058, 0.5614], ["C", 0.1664, 0.1676, 0.5597], ["C", 0.3285, 0.4998, 0.5598], ["C", 0.4982, 0.8365, 0.5601], ["C", 0.5005, 0.337, 0.5599], ["C", 0.6642, 0.6725, 0.5613], ["C", 0.8319, 0.9998, 0.5599], ["C", 0.6701, 0.1709, 0.5592], ["C", 0.8339, 0.5033, 0.5595], ["C", 0.9993, 0.8314, 0.5619], ["C", 0.9992, 0.3355, 0.5595], ["Si", 0.1663, 0.667, 0.5205], ["Si", 0.3329, 0.0012, 0.5212], ["Si", 0.1669, 0.1668, 0.5205], ["Si", 0.3321, 0.4997, 0.5204], ["Si", 0.5, 0.8338, 0.5207], ["Si", 0.4997, 0.3336, 0.5206], ["Si", 0.6664, 0.6684, 0.5211], ["Si", 0.8325, 0.9994, 0.5206], ["Si", 0.6675, 0.1674, 0.5201], ["Si", 0.8336, 0.5008, 0.5204], ["Si", 0.9999, 0.8325, 0.5213], ["Si", 0.9999, 0.3337, 0.5203], ["C", 0.1667, 0.5, 0.5075], ["C", 0.3333, 0.8333, 0.5075], ["C", 0.1667, 1.0, 0.5075], ["C", 0.3333, 0.3333, 0.5075], ["C", 0.5, 0.6667, 0.5075], ["C", 0.5, 0.1667, 0.5075], ["C", 0.6667, 0.5, 0.5075], ["C", 0.8333, 0.8333, 0.5075], ["C", 0.6667, 1.0, 0.5075], ["C", 0.8333, 0.3333, 0.5075], ["C", 0.0, 0.6667, 0.5075], ["C", 0.0, 0.1667, 0.5075], ["Si", 0.1667, 0.5, 0.4679], ["Si", 0.3333, 0.8333, 0.4679], ["Si", 0.1667, 1.0, 0.4679], ["Si", 0.3333, 0.3333, 0.4679], ["Si", 0.5, 0.6667, 0.4679], ["Si", 0.5, 0.1667, 0.4679], ["Si", 0.6667, 0.5, 0.4679], ["Si", 0.8333, 0.8333, 0.4679], ["Si", 0.6667, 1.0, 0.4679], ["Si", 0.8333, 0.3333, 0.4679], ["Si", 0.0, 0.6667, 0.4679], ["Si", 0.0, 0.1667, 0.4679], ["C", 0.1667, 0.6667, 0.4547], ["C", 0.3333, 0.0, 0.4547], ["C", 0.1667, 0.1667, 0.4547], ["C", 0.3333, 0.5, 0.4547], ["C", 0.5, 0.8333, 0.4547], ["C", 0.5, 0.3333, 0.4547], ["C", 0.6667, 0.6667, 0.4547], ["C", 0.8333, 0.0, 0.4547], ["C", 0.6667, 0.1667, 0.4547], ["C", 0.8333, 0.5, 0.4547], ["C", 0.0, 0.8333, 0.4547], ["C", 0.0, 0.3333, 0.4547], ["Si", 0.1667, 0.6667, 0.4152], ["Si", 0.3333, 0.0, 0.4152], ["Si", 0.1667, 0.1667, 0.4152], ["Si", 0.3333, 0.5, 0.4152], ["Si", 0.5, 0.8333, 0.4152], ["Si", 0.5, 0.3333, 0.4152], ["Si", 0.6667, 0.6667, 0.4152], ["Si", 0.8333, 0.0, 0.4152], ["Si", 0.6667, 0.1667, 0.4152], ["Si", 0.8333, 0.5, 0.4152], ["Si", 0.0, 0.8333, 0.4152], ["Si", 0.0, 0.3333, 0.4152], ["C", 1.0, 0.5, 0.4021], ["C", 0.1667, 0.8333, 0.4021], ["C", 0.0, 0.0, 0.4021], ["C", 0.1667, 0.3333, 0.4021], ["C", 0.3333, 0.6667, 0.4021], ["C", 0.3333, 0.1667, 0.4021], ["C", 0.5, 0.5, 0.4021], ["C", 0.6667, 0.8333, 0.4021], ["C", 0.5, 1.0, 0.4021], ["C", 0.6667, 0.3333, 0.4021], ["C", 0.8333, 0.6667, 0.4021], ["C", 0.8333, 0.1667, 0.4021], ["Si", 1.0, 0.5, 0.3625], ["Si", 0.1667, 0.8333, 0.3625], ["Si", 0.0, 0.0, 0.3625], ["Si", 0.1667, 0.3333, 0.3625], ["Si", 0.3333, 0.6667, 0.3625], ["Si", 0.3333, 0.1667, 0.3625], ["Si", 0.5, 0.5, 0.3625], ["Si", 0.6667, 0.8333, 0.3625], ["Si", 0.5, 1.0, 0.3625], ["Si", 0.6667, 0.3333, 0.3625], ["Si", 0.8333, 0.6667, 0.3625], ["Si", 0.8333, 0.1667, 0.3625], ["C", 0.1667, 0.6667, 0.3493], ["C", 0.3333, 0.0, 0.3493], ["C", 0.1667, 0.1667, 0.3493], ["C", 0.3333, 0.5, 0.3493], ["C", 0.5, 0.8333, 0.3493], ["C", 0.5, 0.3333, 0.3493], ["C", 0.6667, 0.6667, 0.3493], ["C", 0.8333, 0.0, 0.3493], ["C", 0.6667, 0.1667, 0.3493], ["C", 0.8333, 0.5, 0.3493], ["C", 0.0, 0.8333, 0.3493], ["C", 0.0, 0.3333, 0.3493], ["H", 0.1667, 0.6667, 0.327], ["H", 0.3333, 0.0, 0.327], ["H", 0.1667, 0.1667, 0.327], ["H", 0.3333, 0.5, 0.327], ["H", 0.5, 0.8333, 0.327], ["H", 0.5, 0.3333, 0.327], ["H", 0.6667, 0.6667, 0.327], ["H", 0.8333, 0.0, 0.327], ["H", 0.6667, 0.1667, 0.327], ["H", 0.8333, 0.5, 0.327], ["H", 0.0, 0.8333, 0.327], ["H", 0.0, 0.3333, 0.327], ["Si", 0.0071, 0.5108, 0.998], ["Si", 0.1719, 0.8423, 0.9995], ["Si", 0.0029, 0.0082, 0.9998], ["Si", 0.1705, 0.3382, 0.0017], ["Si", 0.3353, 0.6664, 0.9997], ["Si", 0.3344, 0.1683, 0.0012], ["Si", 0.5001, 0.5007, 0.0019], ["Si", 0.6683, 0.8285, 0.998], ["Si", 0.503, 0.003, 0.9994], ["Si", 0.6704, 0.334, 0.9992], ["Si", 0.829, 0.6668, 0.9995], ["Si", 0.8337, 0.1674, 0.0001], ["C", 0.1712, 0.6736, 0.0126], ["C", 0.3378, 0.0037, 0.0133], ["C", 0.1692, 0.1706, 0.0143], ["C", 0.3346, 0.5022, 0.0144], ["C", 0.5028, 0.8352, 0.0116], ["C", 0.5031, 0.3339, 0.0129], ["C", 0.6658, 0.6665, 0.0144], ["C", 0.8329, 0.9997, 0.0124], ["C", 0.6679, 0.1677, 0.0135], ["C", 0.8364, 0.5021, 0.012], ["C", 0.0009, 0.837, 0.0117], ["C", 0.0018, 0.3382, 0.0119], ["Si", 0.1672, 0.6679, 0.0522], ["Si", 0.3343, 0.0003, 0.0527], ["Si", 0.1669, 0.1672, 0.0532], ["Si", 0.3335, 0.5006, 0.0533], ["Si", 0.5008, 0.8338, 0.0519], ["Si", 0.501, 0.3334, 0.0526], ["Si", 0.6667, 0.6671, 0.053], ["Si", 0.8327, 0.9993, 0.0522], ["Si", 0.6667, 0.1667, 0.0527], ["Si", 0.834, 0.5002, 0.0519], ["Si", 0.9999, 0.8338, 0.0519], ["Si", 1.0, 0.3345, 0.0522], ["C", 0.1667, 0.5, 0.0657], ["C", 0.3333, 0.8333, 0.0657], ["C", 0.1667, 1.0, 0.0657], ["C", 0.3333, 0.3333, 0.0657], ["C", 0.5, 0.6667, 0.0657], ["C", 0.5, 0.1667, 0.0657], ["C", 0.6667, 0.5, 0.0657], ["C", 0.8333, 0.8333, 0.0657], ["C", 0.6667, 1.0, 0.0657], ["C", 0.8333, 0.3333, 0.0657], ["C", 0.0, 0.6667, 0.0657], ["C", 0.0, 0.1667, 0.0657], ["Si", 0.1667, 0.5, 0.1053], ["Si", 0.3333, 0.8333, 0.1053], ["Si", 0.1667, 1.0, 0.1053], ["Si", 0.3333, 0.3333, 0.1053], ["Si", 0.5, 0.6667, 0.1053], ["Si", 0.5, 0.1667, 0.1053], ["Si", 0.6667, 0.5, 0.1053], ["Si", 0.8333, 0.8333, 0.1053], ["Si", 0.6667, 1.0, 0.1053], ["Si", 0.8333, 0.3333, 0.1053], ["Si", 0.0, 0.6667, 0.1053], ["Si", 0.0, 0.1667, 0.1053], ["C", 0.1667, 0.6667, 0.1185], ["C", 0.3333, 0.0, 0.1185], ["C", 0.1667, 0.1667, 0.1185], ["C", 0.3333, 0.5, 0.1185], ["C", 0.5, 0.8333, 0.1185], ["C", 0.5, 0.3333, 0.1185], ["C", 0.6667, 0.6667, 0.1185], ["C", 0.8333, 0.0, 0.1185], ["C", 0.6667, 0.1667, 0.1185], ["C", 0.8333, 0.5, 0.1185], ["C", 0.0, 0.8333, 0.1185], ["C", 0.0, 0.3333, 0.1185], ["Si", 0.1667, 0.6667, 0.158], ["Si", 0.3333, 0.0, 0.158], ["Si", 0.1667, 0.1667, 0.158], ["Si", 0.3333, 0.5, 0.158], ["Si", 0.5, 0.8333, 0.158], ["Si", 0.5, 0.3333, 0.158], ["Si", 0.6667, 0.6667, 0.158], ["Si", 0.8333, 0.0, 0.158], ["Si", 0.6667, 0.1667, 0.158], ["Si", 0.8333, 0.5, 0.158], ["Si", 0.0, 0.8333, 0.158], ["Si", 0.0, 0.3333, 0.158], ["C", 1.0, 0.5, 0.171], ["C", 0.1667, 0.8333, 0.171], ["C", 0.0, 0.0, 0.171], ["C", 0.1667, 0.3333, 0.171], ["C", 0.3333, 0.6667, 0.171], ["C", 0.3333, 0.1667, 0.171], ["C", 0.5, 0.5, 0.171], ["C", 0.6667, 0.8333, 0.171], ["C", 0.5, 1.0, 0.171], ["C", 0.6667, 0.3333, 0.171], ["C", 0.8333, 0.6667, 0.171], ["C", 0.8333, 0.1667, 0.171], ["Si", 1.0, 0.5, 0.2107], ["Si", 0.1667, 0.8333, 0.2107], ["Si", 0.0, 0.0, 0.2107], ["Si", 0.1667, 0.3333, 0.2107], ["Si", 0.3333, 0.6667, 0.2107], ["Si", 0.3333, 0.1667, 0.2107], ["Si", 0.5, 0.5, 0.2107], ["Si", 0.6667, 0.8333, 0.2107], ["Si", 0.5, 1.0, 0.2107], ["Si", 0.6667, 0.3333, 0.2107], ["Si", 0.8333, 0.6667, 0.2107], ["Si", 0.8333, 0.1667, 0.2107], ["C", 0.1667, 0.6667, 0.2238], ["C", 0.3333, 0.0, 0.2238], ["C", 0.1667, 0.1667, 0.2238], ["C", 0.3333, 0.5, 0.2238], ["C", 0.5, 0.8333, 0.2238], ["C", 0.5, 0.3333, 0.2238], ["C", 0.6667, 0.6667, 0.2238], ["C", 0.8333, 0.0, 0.2238], ["C", 0.6667, 0.1667, 0.2238], ["C", 0.8333, 0.5, 0.2238], ["C", 0.0, 0.8333, 0.2238], ["C", 0.0, 0.3333, 0.2238], ["H", 0.1667, 0.6667, 0.2462], ["H", 0.3333, 0.0, 0.2462], ["H", 0.1667, 0.1667, 0.2462], ["H", 0.3333, 0.5, 0.2462], ["H", 0.5, 0.8333, 0.2462], ["H", 0.5, 0.3333, 0.2462], ["H", 0.6667, 0.6667, 0.2462], ["H", 0.8333, 0.0, 0.2462], ["H", 0.6667, 0.1667, 0.2462], ["H", 0.8333, 0.5, 0.2462], ["H", 0.0, 0.8333, 0.2462], ["H", 0.0, 0.3333, 0.2462], ["O", 0.6161, 0.9917, 0.8062], ["Ge", 0.9964, 0.1552, 0.6221], ["O", 0.844, 0.5087, 0.654], ["Ge", 0.9211, 0.5357, 0.818], ["O", 0.1529, 0.6386, 0.6547], ["O", 0.7007, 0.0753, 0.6583], ["O", 0.9684, 0.292, 0.8805], ["O", 0.9653, 0.6956, 0.6969], ["O", 0.2851, 0.3647, 0.6552], ["O", 0.4319, 0.2623, 0.8239], ["O", 0.9996, 0.4983, 0.6069], ["O", 0.7135, 0.024, 0.8652], ["O", 0.9506, 0.5631, 0.9125], ["O", 0.8845, 0.7804, 0.9164], ["Ge", 0.8976, 0.7623, 0.8495], ["O", 0.5009, 0.6274, 0.9234], ["O", 0.7151, 0.6797, 0.7224], ["Ge", 0.3999, 0.358, 0.6299], ["O", 0.6559, 0.8626, 0.6099], ["Ge", 0.6195, 0.6638, 0.6919], ["O", 0.6679, 0.8047, 0.9644], ["O", 0.9315, 0.7356, 0.7571], ["O", 0.3762, 0.9414, 0.7696], ["O", 0.7053, 0.1656, 0.9144], ["O", 0.4099, 0.1157, 0.916], ["Ge", 0.0372, 0.3349, 0.8463], ["Ge", 0.981, 0.9502, 0.9018], ["O", 0.4154, 0.9406, 0.7047], ["O", 0.9879, 0.7198, 0.8233], ["Si", 0.8654, 0.1695, 0.6717], ["O", 0.5241, 0.0305, 0.6057], ["O", 0.8202, 0.1638, 0.9659], ["Ge", 0.5951, 0.9624, 0.6309], ["O", 0.4916, 0.4996, 0.9676], ["O", 0.2303, 0.2482, 0.705], ["O", 0.9595, 0.3285, 0.6565], ["Si", 0.8339, 0.6136, 0.9061], ["O", 0.9273, 0.468, 0.7298], ["O", 0.9091, 0.2009, 0.8233], ["Ge", 0.5175, 0.8533, 0.7058], ["O", 0.6806, 0.5282, 0.9216], ["O", 0.4827, 0.5035, 0.6061], ["O", 0.3267, 0.6667, 0.6065], ["O", 0.0176, 0.0454, 0.9661], ["O", 0.9277, 0.4809, 0.7845], ["O", 0.4721, 0.524, 0.8293], ["Si", 0.5906, 0.2916, 0.8174], ["Ge", 0.2532, 0.5932, 0.7304], ["Ge", 0.7257, 0.1067, 0.8329], ["O", 0.431, 0.7297, 0.7348], ["O", 0.1848, 0.8295, 0.6088], ["Ge", 0.6372, 0.6064, 0.814], ["O", 0.7152, 0.4744, 0.8174], ["O", 0.6347, 0.0605, 0.745], ["O", 0.9097, 0.2133, 0.7603], ["O", 0.1874, 0.3423, 0.9667], ["O", 0.0016, 0.0084, 0.6067], ["O", 0.2254, 0.7945, 0.9177], ["Ge", 0.8209, 0.1342, 0.893], ["O", 0.2891, 0.3129, 0.9239], ["Ge", 0.1533, 0.0638, 0.7035], ["O", 0.5097, 0.0188, 0.9642], ["Ge", 0.8025, 0.0673, 0.7357], ["Ge", 0.9903, 0.4921, 0.6437], ["O", 0.7598, 0.7674, 0.8307], ["Si", 0.3112, 0.4025, 0.6889], ["O", 0.1449, 0.0295, 0.9223], ["O", 0.5601, 0.4092, 0.6487], ["O", 0.0007, 0.9278, 0.8662], ["O", 0.1472, 0.3133, 0.6072], ["O", 0.6694, 0.3172, 0.9648], ["O", 0.1763, 0.7213, 0.7328], ["Ge", 0.1081, 0.6122, 0.9315], ["Ge", 0.7789, 0.765, 0.7548], ["O", 0.0231, 0.5341, 0.9642], ["Ge", 0.9744, 0.3948, 0.7588], ["Ge", 0.9748, 0.6502, 0.7309], ["Ge", 0.364, 0.3476, 0.8479], ["O", 0.2348, 0.0218, 0.7309], ["O", 0.9642, 0.9628, 0.7108], ["Ge", 0.5618, 0.057, 0.7775], ["O", 0.2343, 0.4945, 0.6999], ["O", 0.8811, 0.189, 0.7049], ["Ge", 0.2718, 0.7584, 0.6299], ["O", 0.7674, 0.7423, 0.6673], ["O", 0.1667, 0.4808, 0.7582], ["O", 0.1193, 0.9609, 0.6717], ["O", 0.8472, 0.1636, 0.6065], ["O", 0.4823, 0.482, 0.6959], ["O", 0.2104, 0.3721, 0.8395], ["O", 0.3172, 0.1589, 0.9668], ["Ge", 0.3357, 0.5244, 0.9404], ["O", 0.3373, 0.1993, 0.6091], ["O", 0.818, 0.9415, 0.7596], ["Ge", 0.3671, 0.242, 0.898], ["Ge", 0.9374, 0.8334, 0.6839], ["O", 0.9013, 0.0504, 0.9114], ["Ge", 0.7182, 0.4852, 0.6288], ["Ge", 0.3144, 0.9171, 0.7354], ["O", 0.8061, 0.6443, 0.6082], ["Ge", 0.6448, 0.6373, 0.9462], ["O", 0.7011, 0.9258, 0.7095], ["O", 0.5948, 0.2308, 0.7864], ["O", 0.5073, 0.7309, 0.6797], ["O", 0.0162, 0.4882, 0.8405], ["O", 0.427, 0.8712, 0.6487], ["O", 0.6465, 0.6431, 0.7784], ["Ge", 0.2699, 0.959, 0.9341], ["O", 0.9574, 0.0989, 0.6568], ["O", 0.6653, 0.2319, 0.8393], ["O", 0.4892, 0.394, 0.878], ["O", 0.246, 0.1804, 0.8698], ["Ge", 0.1795, 0.1817, 0.9501], ["O", 0.8023, 0.6558, 0.9664], ["O", 0.6778, 0.3402, 0.6059], ["O", 0.3278, 0.6468, 0.966], ["Ge", 0.6738, 0.168, 0.9498], ["O", 0.184, 0.8642, 0.9655], ["O", 0.8235, 0.6138, 0.872], ["O", 0.1909, 0.5143, 0.9202]]}, "structure_after_r2scan": {"lattice_angstrom": [[9.228, 5.328, 0.0], [-9.228, 5.328, 0.0], [0.0, 0.0, 47.81]], "sites_fractional": [["Si", 0.9983, 0.4969, 0.5731], ["Si", 0.1707, 0.8304, 0.5751], ["Si", 0.0005, 0.9972, 0.572], ["Si", 0.163, 0.3297, 0.5724], ["Si", 0.3304, 0.6641, 0.5722], ["Si", 0.3346, 0.1715, 0.5742], ["Si", 0.4955, 0.4997, 0.5721], ["Si", 0.6637, 0.8374, 0.5748], ["Si", 0.5035, 0.0047, 0.573], ["Si", 0.6669, 0.3371, 0.5731], ["Si", 0.8296, 0.6642, 0.5739], ["Si", 0.836, 0.1666, 0.5725], ["C", 0.1645, 0.6647, 0.5599], ["C", 0.3337, 0.0025, 0.5618], ["C", 0.1671, 0.1656, 0.5596], ["C", 0.3294, 0.4975, 0.5596], ["C", 0.4981, 0.8342, 0.5602], ["C", 0.4996, 0.3346, 0.5598], ["C", 0.6645, 0.6692, 0.5613], ["C", 0.8323, 0.9979, 0.5598], ["C", 0.6699, 0.1705, 0.5604], ["C", 0.8337, 0.5011, 0.56], ["C", 0.0011, 0.8298, 0.5617], ["C", 0.9998, 0.333, 0.5595], ["Si", 0.1659, 0.6663, 0.5206], ["Si", 0.333, 0.0005, 0.5212], ["Si", 0.1672, 0.1667, 0.5204], ["Si", 0.3321, 0.4991, 0.5202], ["Si", 0.4999, 0.8336, 0.5207], ["Si", 0.4997, 0.3332, 0.5205], ["Si", 0.6663, 0.6676, 0.521], ["Si", 0.8326, 0.9992, 0.5205], ["Si", 0.6676, 0.1677, 0.5207], ["Si", 0.8335, 0.5003, 0.5206], ["Si", 0.0004, 0.8321, 0.5212], ["Si", 0.0, 0.3333, 0.5202], ["C", 0.1667, 0.5, 0.5075], ["C", 0.3333, 0.8333, 0.5075], ["C", 0.1667, 1.0, 0.5075], ["C", 0.3333, 0.3333, 0.5075], ["C", 0.5, 0.6667, 0.5075], ["C", 0.5, 0.1667, 0.5075], ["C", 0.6667, 0.5, 0.5075], ["C", 0.8333, 0.8333, 0.5075], ["C", 0.6667, 1.0, 0.5075], ["C", 0.8333, 0.3333, 0.5075], ["C", 0.0, 0.6667, 0.5075], ["C", 0.0, 0.1667, 0.5075], ["Si", 0.1667, 0.5, 0.4679], ["Si", 0.3333, 0.8333, 0.4679], ["Si", 0.1667, 1.0, 0.4679], ["Si", 0.3333, 0.3333, 0.4679], ["Si", 0.5, 0.6667, 0.4679], ["Si", 0.5, 0.1667, 0.4679], ["Si", 0.6667, 0.5, 0.4679], ["Si", 0.8333, 0.8333, 0.4679], ["Si", 0.6667, 1.0, 0.4679], ["Si", 0.8333, 0.3333, 0.4679], ["Si", 0.0, 0.6667, 0.4679], ["Si", 0.0, 0.1667, 0.4679], ["C", 0.1667, 0.6667, 0.4547], ["C", 0.3333, 0.0, 0.4547], ["C", 0.1667, 0.1667, 0.4547], ["C", 0.3333, 0.5, 0.4547], ["C", 0.5, 0.8333, 0.4547], ["C", 0.5, 0.3333, 0.4547], ["C", 0.6667, 0.6667, 0.4547], ["C", 0.8333, 0.0, 0.4547], ["C", 0.6667, 0.1667, 0.4547], ["C", 0.8333, 0.5, 0.4547], ["C", 0.0, 0.8333, 0.4547], ["C", 0.0, 0.3333, 0.4547], ["Si", 0.1667, 0.6667, 0.4152], ["Si", 0.3333, 0.0, 0.4152], ["Si", 0.1667, 0.1667, 0.4152], ["Si", 0.3333, 0.5, 0.4152], ["Si", 0.5, 0.8333, 0.4152], ["Si", 0.5, 0.3333, 0.4152], ["Si", 0.6667, 0.6667, 0.4152], ["Si", 0.8333, 0.0, 0.4152], ["Si", 0.6667, 0.1667, 0.4152], ["Si", 0.8333, 0.5, 0.4152], ["Si", 0.0, 0.8333, 0.4152], ["Si", 0.0, 0.3333, 0.4152], ["C", 1.0, 0.5, 0.4021], ["C", 0.1667, 0.8333, 0.4021], ["C", 0.0, 0.0, 0.4021], ["C", 0.1667, 0.3333, 0.4021], ["C", 0.3333, 0.6667, 0.4021], ["C", 0.3333, 0.1667, 0.4021], ["C", 0.5, 0.5, 0.4021], ["C", 0.6667, 0.8333, 0.4021], ["C", 0.5, 1.0, 0.4021], ["C", 0.6667, 0.3333, 0.4021], ["C", 0.8333, 0.6667, 0.4021], ["C", 0.8333, 0.1667, 0.4021], ["Si", 1.0, 0.5, 0.3625], ["Si", 0.1667, 0.8333, 0.3625], ["Si", 0.0, 0.0, 0.3625], ["Si", 0.1667, 0.3333, 0.3625], ["Si", 0.3333, 0.6667, 0.3625], ["Si", 0.3333, 0.1667, 0.3625], ["Si", 0.5, 0.5, 0.3625], ["Si", 0.6667, 0.8333, 0.3625], ["Si", 0.5, 1.0, 0.3625], ["Si", 0.6667, 0.3333, 0.3625], ["Si", 0.8333, 0.6667, 0.3625], ["Si", 0.8333, 0.1667, 0.3625], ["C", 0.1667, 0.6667, 0.3493], ["C", 0.3333, 0.0, 0.3493], ["C", 0.1667, 0.1667, 0.3493], ["C", 0.3333, 0.5, 0.3493], ["C", 0.5, 0.8333, 0.3493], ["C", 0.5, 0.3333, 0.3493], ["C", 0.6667, 0.6667, 0.3493], ["C", 0.8333, 0.0, 0.3493], ["C", 0.6667, 0.1667, 0.3493], ["C", 0.8333, 0.5, 0.3493], ["C", 0.0, 0.8333, 0.3493], ["C", 0.0, 0.3333, 0.3493], ["H", 0.1667, 0.6667, 0.327], ["H", 0.3333, 0.0, 0.327], ["H", 0.1667, 0.1667, 0.327], ["H", 0.3333, 0.5, 0.327], ["H", 0.5, 0.8333, 0.327], ["H", 0.5, 0.3333, 0.327], ["H", 0.6667, 0.6667, 0.327], ["H", 0.8333, 0.0, 0.327], ["H", 0.6667, 0.1667, 0.327], ["H", 0.8333, 0.5, 0.327], ["H", 0.0, 0.8333, 0.327], ["H", 0.0, 0.3333, 0.327], ["Si", 0.0031, 0.5062, 0.9986], ["Si", 0.1698, 0.8386, 0.999], ["Si", 0.0011, 0.0054, 0.9997], ["Si", 0.1706, 0.3367, 0.0017], ["Si", 0.3324, 0.6649, 0.0005], ["Si", 0.3333, 0.1656, 0.0011], ["Si", 0.4981, 0.4975, 0.0024], ["Si", 0.665, 0.825, 0.9982], ["Si", 0.5022, 0.9993, 0.9999], ["Si", 0.668, 0.3296, 0.9989], ["Si", 0.8258, 0.663, 0.9991], ["Si", 0.8336, 0.1655, 0.0002], ["C", 0.1679, 0.6706, 0.0126], ["C", 0.3358, 0.0006, 0.0131], ["C", 0.1678, 0.1684, 0.0141], ["C", 0.3332, 0.5005, 0.0146], ["C", 0.5008, 0.8319, 0.0121], ["C", 0.5018, 0.3312, 0.0129], ["C", 0.6645, 0.6641, 0.0145], ["C", 0.8313, 0.9971, 0.0122], ["C", 0.6677, 0.1655, 0.0136], ["C", 0.8336, 0.4991, 0.0119], ["C", 0.9988, 0.834, 0.0111], ["C", 0.0016, 0.3358, 0.0119], ["Si", 0.1666, 0.6677, 0.0523], ["Si", 0.3339, 0.9998, 0.0526], ["Si", 0.1667, 0.1669, 0.0531], ["Si", 0.3332, 0.5002, 0.0534], ["Si", 0.5005, 0.8331, 0.0521], ["Si", 0.5009, 0.3327, 0.0526], ["Si", 0.6664, 0.6666, 0.053], ["Si", 0.8323, 0.9987, 0.0521], ["Si", 0.6667, 0.1664, 0.0527], ["Si", 0.8332, 0.4996, 0.0519], ["Si", 0.9995, 0.8332, 0.0517], ["Si", 0.0001, 0.334, 0.0522], ["C", 0.1667, 0.5, 0.0657], ["C", 0.3333, 0.8333, 0.0657], ["C", 0.1667, 1.0, 0.0657], ["C", 0.3333, 0.3333, 0.0657], ["C", 0.5, 0.6667, 0.0657], ["C", 0.5, 0.1667, 0.0657], ["C", 0.6667, 0.5, 0.0657], ["C", 0.8333, 0.8333, 0.0657], ["C", 0.6667, 1.0, 0.0657], ["C", 0.8333, 0.3333, 0.0657], ["C", 0.0, 0.6667, 0.0657], ["C", 0.0, 0.1667, 0.0657], ["Si", 0.1667, 0.5, 0.1053], ["Si", 0.3333, 0.8333, 0.1053], ["Si", 0.1667, 1.0, 0.1053], ["Si", 0.3333, 0.3333, 0.1053], ["Si", 0.5, 0.6667, 0.1053], ["Si", 0.5, 0.1667, 0.1053], ["Si", 0.6667, 0.5, 0.1053], ["Si", 0.8333, 0.8333, 0.1053], ["Si", 0.6667, 1.0, 0.1053], ["Si", 0.8333, 0.3333, 0.1053], ["Si", 0.0, 0.6667, 0.1053], ["Si", 0.0, 0.1667, 0.1053], ["C", 0.1667, 0.6667, 0.1185], ["C", 0.3333, 0.0, 0.1185], ["C", 0.1667, 0.1667, 0.1185], ["C", 0.3333, 0.5, 0.1185], ["C", 0.5, 0.8333, 0.1185], ["C", 0.5, 0.3333, 0.1185], ["C", 0.6667, 0.6667, 0.1185], ["C", 0.8333, 0.0, 0.1185], ["C", 0.6667, 0.1667, 0.1185], ["C", 0.8333, 0.5, 0.1185], ["C", 0.0, 0.8333, 0.1185], ["C", 0.0, 0.3333, 0.1185], ["Si", 0.1667, 0.6667, 0.158], ["Si", 0.3333, 0.0, 0.158], ["Si", 0.1667, 0.1667, 0.158], ["Si", 0.3333, 0.5, 0.158], ["Si", 0.5, 0.8333, 0.158], ["Si", 0.5, 0.3333, 0.158], ["Si", 0.6667, 0.6667, 0.158], ["Si", 0.8333, 0.0, 0.158], ["Si", 0.6667, 0.1667, 0.158], ["Si", 0.8333, 0.5, 0.158], ["Si", 0.0, 0.8333, 0.158], ["Si", 0.0, 0.3333, 0.158], ["C", 1.0, 0.5, 0.171], ["C", 0.1667, 0.8333, 0.171], ["C", 0.0, 0.0, 0.171], ["C", 0.1667, 0.3333, 0.171], ["C", 0.3333, 0.6667, 0.171], ["C", 0.3333, 0.1667, 0.171], ["C", 0.5, 0.5, 0.171], ["C", 0.6667, 0.8333, 0.171], ["C", 0.5, 1.0, 0.171], ["C", 0.6667, 0.3333, 0.171], ["C", 0.8333, 0.6667, 0.171], ["C", 0.8333, 0.1667, 0.171], ["Si", 1.0, 0.5, 0.2107], ["Si", 0.1667, 0.8333, 0.2107], ["Si", 0.0, 0.0, 0.2107], ["Si", 0.1667, 0.3333, 0.2107], ["Si", 0.3333, 0.6667, 0.2107], ["Si", 0.3333, 0.1667, 0.2107], ["Si", 0.5, 0.5, 0.2107], ["Si", 0.6667, 0.8333, 0.2107], ["Si", 0.5, 1.0, 0.2107], ["Si", 0.6667, 0.3333, 0.2107], ["Si", 0.8333, 0.6667, 0.2107], ["Si", 0.8333, 0.1667, 0.2107], ["C", 0.1667, 0.6667, 0.2238], ["C", 0.3333, 0.0, 0.2238], ["C", 0.1667, 0.1667, 0.2238], ["C", 0.3333, 0.5, 0.2238], ["C", 0.5, 0.8333, 0.2238], ["C", 0.5, 0.3333, 0.2238], ["C", 0.6667, 0.6667, 0.2238], ["C", 0.8333, 0.0, 0.2238], ["C", 0.6667, 0.1667, 0.2238], ["C", 0.8333, 0.5, 0.2238], ["C", 0.0, 0.8333, 0.2238], ["C", 0.0, 0.3333, 0.2238], ["H", 0.1667, 0.6667, 0.2462], ["H", 0.3333, 0.0, 0.2462], ["H", 0.1667, 0.1667, 0.2462], ["H", 0.3333, 0.5, 0.2462], ["H", 0.5, 0.8333, 0.2462], ["H", 0.5, 0.3333, 0.2462], ["H", 0.6667, 0.6667, 0.2462], ["H", 0.8333, 0.0, 0.2462], ["H", 0.6667, 0.1667, 0.2462], ["H", 0.8333, 0.5, 0.2462], ["H", 0.0, 0.8333, 0.2462], ["H", 0.0, 0.3333, 0.2462], ["O", 0.5891, 0.9306, 0.8056], ["Ge", 0.9997, 0.1478, 0.6216], ["O", 0.8374, 0.4891, 0.6531], ["Ge", 0.8886, 0.4652, 0.8204], ["O", 0.1493, 0.6162, 0.6542], ["O", 0.7001, 0.0579, 0.6576], ["O", 0.9518, 0.2052, 0.8824], ["O", 0.9532, 0.6241, 0.6985], ["O", 0.27, 0.3227, 0.6558], ["O", 0.4009, 0.2027, 0.8219], ["O", 0.9946, 0.4839, 0.6071], ["O", 0.6688, 0.9675, 0.8661], ["O", 0.904, 0.4903, 0.9127], ["O", 0.9096, 0.7365, 0.9145], ["Ge", 0.8649, 0.7044, 0.8478], ["O", 0.4842, 0.6161, 0.9241], ["O", 0.6994, 0.6148, 0.7161], ["Ge", 0.3914, 0.348, 0.6292], ["O", 0.658, 0.8545, 0.6094], ["Ge", 0.5847, 0.5579, 0.6855], ["O", 0.6595, 0.7967, 0.9645], ["O", 0.8968, 0.6605, 0.7565], ["O", 0.3534, 0.8736, 0.7681], ["O", 0.6893, 0.1309, 0.9148], ["O", 0.3763, 0.0678, 0.914], ["Ge", 0.0056, 0.2666, 0.848], ["Ge", 0.9531, 0.9003, 0.8999], ["O", 0.3822, 0.8421, 0.7032], ["O", 0.9603, 0.6512, 0.8246], ["Si", 0.861, 0.1465, 0.672], ["O", 0.5211, 0.0207, 0.6069], ["O", 0.8247, 0.1649, 0.9659], ["Ge", 0.5922, 0.9469, 0.6306], ["O", 0.4844, 0.4931, 0.9682], ["O", 0.1878, 0.1674, 0.7024], ["O", 0.9485, 0.3158, 0.6614], ["Si", 0.8086, 0.5674, 0.9057], ["O", 0.9001, 0.3934, 0.7333], ["O", 0.8775, 0.1348, 0.8247], ["Ge", 0.4915, 0.7618, 0.7039], ["O", 0.6586, 0.5162, 0.9214], ["O", 0.4804, 0.4962, 0.6064], ["O", 0.3234, 0.6526, 0.6061], ["O", 0.0158, 0.0428, 0.9657], ["O", 0.9112, 0.4039, 0.7885], ["O", 0.4426, 0.4639, 0.8253], ["Si", 0.5582, 0.2285, 0.8155], ["Ge", 0.2315, 0.5191, 0.7331], ["Ge", 0.6926, 0.045, 0.833], ["O", 0.4135, 0.6496, 0.7349], ["O", 0.188, 0.821, 0.6094], ["Ge", 0.6081, 0.5412, 0.81], ["O", 0.685, 0.4105, 0.8155], ["O", 0.6107, 0.0028, 0.7437], ["O", 0.8818, 0.136, 0.7607], ["O", 0.1933, 0.3419, 0.9662], ["O", 0.005, 0.0028, 0.6062], ["O", 0.1809, 0.7473, 0.9158], ["Ge", 0.7823, 0.0679, 0.8942], ["O", 0.2659, 0.276, 0.9205], ["Ge", 0.1233, 0.9851, 0.7015], ["O", 0.5139, 0.0084, 0.9652], ["Ge", 0.7723, 0.0004, 0.7336], ["Ge", 0.9835, 0.4709, 0.6437], ["O", 0.7327, 0.703, 0.826], ["Si", 0.2785, 0.3295, 0.6902], ["O", 0.1164, 0.9958, 0.9197], ["O", 0.5565, 0.4269, 0.6506], ["O", 0.9549, 0.8752, 0.8634], ["O", 0.1516, 0.3096, 0.6074], ["O", 0.6653, 0.3068, 0.9643], ["O", 0.1537, 0.6462, 0.7357], ["Ge", 0.0711, 0.5688, 0.9301], ["Ge", 0.7458, 0.6897, 0.7503], ["O", 0.0105, 0.5225, 0.9647], ["Ge", 0.9508, 0.3186, 0.7614], ["Ge", 0.9536, 0.5761, 0.7327], ["Ge", 0.334, 0.2916, 0.8453], ["O", 0.2208, 0.9525, 0.7271], ["O", 0.9383, 0.8828, 0.7116], ["Ge", 0.5376, 0.9941, 0.7763], ["O", 0.2024, 0.4197, 0.7023], ["O", 0.8654, 0.1331, 0.7054], ["Ge", 0.2685, 0.7409, 0.6299], ["O", 0.7489, 0.6697, 0.6643], ["O", 0.1438, 0.4062, 0.7608], ["O", 0.0801, 0.8797, 0.6703], ["O", 0.8526, 0.1621, 0.6069], ["O", 0.4445, 0.3947, 0.7004], ["O", 0.1811, 0.322, 0.8383], ["O", 0.3167, 0.1582, 0.9668], ["Ge", 0.3228, 0.5223, 0.9424], ["O", 0.3403, 0.1918, 0.609], ["O", 0.7741, 0.8618, 0.7564], ["Ge", 0.3302, 0.191, 0.896], ["Ge", 0.9053, 0.7486, 0.6854], ["O", 0.8299, 0.9514, 0.9111], ["Ge", 0.7212, 0.5024, 0.6298], ["Ge", 0.2934, 0.8429, 0.7337], ["O", 0.8158, 0.6545, 0.6083], ["Ge", 0.6317, 0.6272, 0.9468], ["O", 0.6749, 0.8682, 0.7059], ["O", 0.5628, 0.1654, 0.7848], ["O", 0.48, 0.6407, 0.6775], ["O", 0.9624, 0.4089, 0.8462], ["O", 0.4284, 0.8422, 0.649], ["O", 0.6138, 0.5664, 0.7739], ["Ge", 0.2275, 0.9148, 0.9303], ["O", 0.963, 0.0918, 0.6561], ["O", 0.6336, 0.1721, 0.8377], ["O", 0.4563, 0.3398, 0.8755], ["O", 0.2136, 0.1259, 0.867], ["Ge", 0.1785, 0.1756, 0.9503], ["O", 0.7925, 0.6466, 0.9659], ["O", 0.6644, 0.3507, 0.6072], ["O", 0.3191, 0.6459, 0.9666], ["Ge", 0.6708, 0.1554, 0.9503], ["O", 0.1812, 0.8569, 0.9649], ["O", 0.7877, 0.5611, 0.8715], ["O", 0.1724, 0.4868, 0.9211]]}, "definitions": "The barrier for holes is the channel's valence edge less the insulator's, and that for electrons is the insulator's conduction edge less the channel's. By our own rule, the glass's valence edge passes over one filled level for every 20 anions, which in oxides usually puts it 0.2 to 0.7 eV under the highest, and with nitrogen can put it further. Its conduction edge passes over up to as many empty levels that are spread over fewer than ten atoms.", "run_times": ["r²SCAN and HSE06 on the channel's crystal (8 atoms): 8 s on 16 vCPUs (Intel Xeon).", "melt, quench and vibrations of the glass with PET-MAD, 6 runs (114 atoms): 1,705 to 5,040 s each on 4 vCPUs (AMD EPYC, Intel Xeon).", "r²SCAN relaxation of the glass in the DFT code, 6 runs (114 atoms): 172 to 354 s each on 16 vCPUs (AMD EPYC, Intel Xeon).", "levels of the glass in the DFT code, once with HSE06 and twice with dielectric-dependent PBE0, 6 runs (114 atoms): 438 to 730 s each on 16 vCPUs (AMD EPYC, Intel Xeon).", "melt and quench of the insulator on the channel with PET-MAD, 10 runs (288 atoms): 1,258 to 2,135 s each on 16 vCPUs (AMD EPYC).", "r²SCAN relaxation of the stack in the DFT code, 10 runs (384 atoms): 231 to 1,020 s each on 16 vCPUs (Intel Xeon)."]}